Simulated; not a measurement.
{"formula": "RbK2BAs2", "space_group": "C2/c", "property": "refractive index and optical absorption", "method": {"name": "r²SCAN+rVV10 by independent particles, moved to HSE06's gap, without excitons, local fields, phonons or spin–orbit coupling", "program": "dft", "known_error": "In our tests on 54 crystals with direct gaps over 1.2 eV, it missed the refractive index measured below the gap by 3% on average, while Abbe numbers were about a quarter too high, and absorption near the edge was often only half the measured."}, "notes": ["Local fields, which are strong in a molecule or a molecular ion, would lower the index most along its bonds, and can halve the birefringence.", "The onsets share the error of HSE06's gap. In our tests on 150 semiconductors to which it gave 1 to 4 eV, HSE06 missed the measured gap by 0.3 eV on average, and was up to about 1 eV too narrow in ionic ones.", "Coordinates of k are in the reciprocal axes of the conventional cell.", "The remaining notes are on the crystal's structure and ground state.", "The gap in r²SCAN+rVV10 is typically 20 to 30% too narrow, by our tests."], "values": {"refractive_index_at_long_wavelengths": 2.21, "electronic_permittivity": 4.9, "refractive_index_at_589_nm": 2.51, "refractive_index_at_589_nm_by_polarisation": {"along b": 2.08, "at 48° from c": 2.09, "at 27° from a": 3.19}, "birefringence_at_long_wavelengths": 0.689, "birefringence_at_589_nm": 1.107, "abbe_number": null, "onset_of_direct_absorption_at_1_per_μm_eV": 2.66, "onset_above_band_gap_eV": 0.59, "onset_of_direct_absorption_at_10_per_μm_eV": 2.77, "direct_absorption_at_589_nm_per_μm": 0, "efficiency_of_an_ideal_solar_cell_0.5_μm_thick_by_direct_absorption_percent": 7.1}, "structure": {"cell": {"a": 9.75, "b": 8.974, "c": 9.298, "beta": 111.42}, "sites": [["Rb", "4e", 0, 0.1502, 0.25], ["K", "8f", 0.2037, 0.4481, 0.9827], ["B", "4e", 0, 0.7779, 0.25], ["As", "8f", 0.1329, 0.226, 0.6479]], "relaxed_in": "r²SCAN+rVV10", "starting_structure": "a calculated one, made by putting other elements into a structure from the Materials Project or the Crystallography Open Database and relaxing it with the learned potential PET-OMat"}, "ground_state": {"method": "r²SCAN+rVV10", "program": "dft", "energy_above_hull_meV_per_atom": 0, "magnetic_order": "none"}, "notes_on_the_results": {"notes": ["Every transition is moved up by 0.38 eV, which makes the least direct gap 2.52 eV, as in HSE06. The band gap in HSE06 is 2.07 eV, and without phonons nothing is absorbed between the two.", "The transition across r²SCAN+rVV10's least direct gap, at a point near k = (0.55, 0, −0.47), is forbidden or nearly so: its Kane energy 2|p|²/m is under 0.01 eV. The first transition at that point whose mean Kane energy is 1 eV or more lies 0.35 eV higher.", "Some polarisation reaches 1 per μm at 2.65 eV, and at 2.92 eV all of them do, a spread of 0.27 eV. The first polarisation lies at 27° from a and the last along b, 90° apart.", "Up to 10 eV, the mean ε₂, smoothed by 0.1 eV, has peaks of 7.7 at 3.4 eV, 4.3 at 5.1 eV, 4.4 at 6.4 eV and 4.0 at 7.5 eV.", "The mean index rises by 0.4144 from 656 to 486 nm, for an Abbe number of 3.6, which doesn't count, since the crystal absorbs at or near those wavelengths.", "Sunlight (AM1.5G) offers 13.1 mA/cm² above the band gap of 2.07 eV, of which a film 500 nm thick on a mirror, with no reflection at its front, absorbs 4.4 by direct transitions. With only the radiative loss of a perfect absorber with that gap, a film's efficiency would be 7.1%. With so indirect a gap a real film also absorbs with a phonon's help, as silicon does, and could be far more efficient."]}, "run_times": {"this_property": ["HSE06 single point with band energies (12 atoms, 30 k-points, bands at 6 k-points): 22 s on 16 vCPUs (AMD EPYC).", "r²SCAN+rVV10 single point with independent-particle optics (12 atoms, 48 k-points, 126 bands, k·p interpolation between the k-points): 67 s on 4 vCPUs (Intel Xeon).", "r²SCAN+rVV10 single point with independent-particle optics (12 atoms, 48 k-points, 1 k-point for the optics, 24 empty bands): 37 s on 4 vCPUs (Intel Xeon).", "Together these used 13 vCPU-minutes."]}}